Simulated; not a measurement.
{"formula": "Mo5B6", "space_group": "Cmmm", "property": "relaxed structure and formation energy", "method": {"name": "r²SCAN", "program": "dft", "known_error": "On alloys and other crystals with few anions or none in our tests, it missed measured formation enthalpies by 0.05 eV per atom and volumes by 1.5% on average. Its competing phases and elements may have used one too. Put on one zero, their energies agreed within 0.13 meV per atom in nine of ten, but about one magnetic run in fifty ended in another state."}, "notes": ["A learned potential took the relaxation's first steps, and DFT finished it. No distortion of lower symmetry was looked for, except any that an order of spins or orbitals brings, so the crystal may be unstable against one.", "The hull is built from a list of measured and predicted phases of these elements, in the same method. Most of those were relaxed by a learned potential and then loosely by DFT, which in a few left the potential's cell as it was.", "In our tests the cohesive energies of 22 transition metals missed by 0.4 eV per atom on average, and a compound carries its elements' errors in proportion.", "The states at the Fermi level are averaged over about 0.1 eV.", "A label such as Mo1 counts that element's sites, in the structure's order.", "The formation energy is relative to bcc Mo and α-rhombohedral B.", "Our list of phases has no other structure of this formula, so none was compared."], "values": {"formation_energy_eV_per_atom": -0.464, "energy_above_hull_meV_per_atom": 41, "cohesive_energy_eV_per_atom": 6.4, "band_gap_eV": 0.0, "states_at_fermi_level_per_eV_per_atom": 0.39, "unenhanced_sommerfeld_coefficient_mJ_per_K2_per_mol_of_atoms": 0.93, "density_g_per_cm3": 8.35, "volume_Å3_per_atom": 9.85, "magnetic_order": "none", "dimensions_of_bonding": 3, "is_polar": false, "nearest_neighbours_Å": {"B–B": 1.8, "Mo–B": 2.29}, "neighbours": {"Mo1": "12 B (8 at 2.38 and 4 at 2.44 Å) and 8 Mo (4 at 2.99, 2 at 3.08 and 2 at 3.15 Å)", "Mo2": "7 B (2 at 2.29, 4 at 2.31 and 1 at 2.52 Å) and 10 Mo at 2.85 to 3.15 Å", "Mo3": "7 B (4 at 2.31, 2 at 2.34 and 1 at 2.51 Å) and 10 Mo at 2.85 to 3.15 Å", "B1": "2 B at 1.84 Å (113° apart) and 7 Mo (4 at 2.31, 2 at 2.34 and 1 at 2.52 Å)", "B2": "2 B at 1.82 Å (116° apart) and 7 Mo (4 at 2.31, 2 at 2.44 and 1 at 2.51 Å)", "B3": "3 B (1 at 1.80 and 2 at 1.82 Å) and 6 Mo (2 at 2.29 and 4 at 2.38 Å)"}, "lowest_mixture_of_other_formulas": [{"formula": "MoB", "space_group": "I4_1/amd", "share_of_atoms": 0.727, "formation_energy_eV_per_atom": -0.525, "structure_is_from": "the Materials Project"}, {"formula": "MoB2", "space_group": "R-3m", "share_of_atoms": 0.273, "formation_energy_eV_per_atom": -0.449, "structure_is_from": "the Materials Project"}], "energy_above_that_mixture_meV_per_atom": 41}, "structure": {"cell": {"a": 3.077, "b": 22.381, "c": 3.146}, "sites": [["Mo", "2a", 0, 0, 0], ["Mo", "4i", 0, 0.3854, 0], ["Mo", "4j", 0, 0.1955, 0.5], ["B", "4i", 0, 0.2727, 0], ["B", "4j", 0, 0.0834, 0.5], ["B", "4j", 0, 0.4597, 0.5]], "relaxed_in": "r²SCAN", "before_relaxation": {"source": "a calculated one, made by putting other elements into a structure from the Materials Project or the Crystallography Open Database and relaxing it with the learned potential PET-OMat", "space_group": "Cmmm", "cell": {"a": 3.081, "b": 22.318, "c": 3.179}, "sites": [["Mo", "2a", 0, 0, 0], ["Mo", "4i", 0, 0.3859, 0], ["Mo", "4j", 0, 0.1954, 0.5], ["B", "4i", 0, 0.2729, 0], ["B", "4j", 0, 0.0838, 0.5], ["B", "4j", 0, 0.4598, 0.5]]}}, "notes_on_the_results": {"notes": ["No lower state came from starting with parallel spins."]}, "run_times": {"relaxation_and_ground_state": ["The learned potential PET-MAD, first guess at the structure, which DFT may not use (11 atoms): 10 s on 4 vCPUs (Intel Xeon).", "r²SCAN single point, 2 runs (11 atoms): 9 s (495 k-points, light settings) and 13 s (100 k-points, spin-polarised) on 4 vCPUs (AMD EPYC).", "r²SCAN single point, 3 runs (11 atoms): from 7 s (960 k-points) to 9 s (495 k-points, spin-polarised, light settings) on 16 vCPUs, summing to 25 s.", "r²SCAN relaxation (11 atoms, 480 k-points, 6 steps): 11 s on 16 vCPUs (AMD EPYC).", "r²SCAN single point with band energies (11 atoms, 585 k-points, bands at 463 k-points): 14 s on 16 vCPUs (AMD EPYC).", "Together these used 15 vCPU-minutes."]}}